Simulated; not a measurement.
{"formula": "TlHgCrF6", "space_group": "P312", "property": "band gap", "method": {"name": "HSE06, without phonons or spin–orbit coupling, but for the values that name the coupling", "program": "dft", "known_error": "In our tests on 44 magnetic insulators of 3d metals, HSE06 missed the measured gap, mostly an edge of absorption, by 0.7 eV on average, and was usually too wide."}, "notes": ["Whether the gap is direct is judged in the zone of the magnetic cell, which is twice as large as the crystal's primitive cell and folds its bands.", "Excitations within a partly filled d shell can absorb light far below this gap.", "That is with the moments along c, and is only an estimate, since a magnet's band edges may be other states in the two methods.", "The remaining notes are on the crystal's structure and ground state.", "r²SCAN+U can choose the wrong magnetic order, or give one to a crystal that really has none."], "values": {"band_gap_eV": 3.97, "gap_type": "indirect", "least_direct_gap_eV": 4.06, "band_gap_with_spin_orbit_eV": 3.95, "sizes_of_the_largest_moments_within_atomic_spheres_μB": {"Cr": 2.44}}, "structure": {"cell": {"a": 5.76, "c": 5.63}, "sites": [["Tl", "1a", 0, 0, 0], ["Hg", "1d", "1/3", "2/3", 0.5], ["Cr", "1f", "2/3", "1/3", 0.5], ["F", "6l", 0.3986, 0.0509, 0.3087]], "relaxed_in": "r²SCAN+U (U = 1 eV on Cr)", "starting_structure": "a calculated one from the Alexandria database"}, "ground_state": {"method": "r²SCAN+U", "program": "dft", "energy_above_hull_meV_per_atom": 35, "band_gap_eV": 2.63, "band_gap_with_spin_orbit_eV": 2.62, "magnetic_order": "antiferromagnetic"}, "notes_on_the_results": {"notes": ["The gap with spin–orbit coupling is HSE06's, less the 0.02 eV that the coupling takes from the gap in r²SCAN+U on this structure."]}, "run_times": {"this_property": ["HSE06 single point with band energies (18 atoms, 30 k-points, bands at 6 k-points, spin-polarised): 4.7 min on 16 vCPUs (Intel Xeon)."]}}